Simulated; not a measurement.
{"formula": "HfSe2", "space_group": "P-3m1", "property": "point defect", "of": {"defect": "F on Se's site"}, "method": {"name": "r²SCAN+rVV10 supercell at one k-point, searched from several starting structures in PBEsol, corrected for its size, and set against HSE06's band edges, with the energies of the states that are stable or nearly so from a larger supercell of 108 atoms", "program": "VASP 6.6.1, with our DFT code for the band edges and the permittivity, and pydefect 0.10.1 for the correction", "known_error": "Twenty donors' levels were 0.15 eV from measured ones on average, but the seven deeper than 0.1 eV were 0.4 off and the worst 1.4; formation energies were 0.5 eV off for Schottky and Frenkel pairs, nearly all in halides, and a like calculation of neutral oxygen vacancies was 0.8 eV off; those tests had no larger supercell."}, "notes": ["Charges from +1 to −1 were calculated, in a supercell of 54 atoms whose images lie 11.3 Å apart. There, at one mean-value k-point, away from Γ, VASP relaxed eight defect structures with PBEsol, and then, with r²SCAN+rVV10, the best at each charge that the defect held. A relaxation stops, often at its first step in the second functional, once it is predicted to gain under 4 meV more in the first or 8 meV in the second, and that gain is counted. One that runs out of steps may have up to 50 meV left. The size correction (after Kumagai and Oba) uses a static permittivity of 6 to 44 by axis.", "A DX centre isn't ruled out, since the search has missed that deep state of charge −1 in other such donors. Only the nearest neighbours are listed, so longer bonds may be left out.", "The remaining notes are on the crystal's structure and ground state.", "With spin–orbit coupling a gap in r²SCAN+rVV10 is usually too narrow, so it needn't be nearer the real one than the gap without."], "caution": "The crystal's structure or ground state is in some doubt; see the notes after the results.", "values": {"host_band_gap_eV": 1.16, "stable_charges": [1, 0], "transition_levels": [{"charges": "+1/0", "above_valence_band_eV": 1.14, "below_conduction_band_eV": 0.01, "kind": "shallow donor"}], "formation_energy_with_fermi_level_at_valence_band_top_eV": {"+1": -0.06, "0": 1.09}, "formation_energy_with_fermi_level_in_mid_gap_eV": 0.52, "growth_for_these_energies": {"favours_the_defect": "most", "chemical_potentials_from_elements_at_0_K_eV": {"F": -4.93, "Se": -1.89}, "in_equilibrium_with": ["solid HfF₄ (structure by analogy)", "solid HfSe (structure by analogy)"]}}, "structure": {"cell": {"a": 3.752, "c": 6.207}, "sites": [["Hf", "1a", 0, 0, 0], ["Se", "2d", "1/3", "2/3", 0.2511]], "relaxed_in": "r²SCAN+rVV10", "starting_structure": "a calculated one from the Materials Project"}, "ground_state": {"method": "r²SCAN+rVV10", "program": "our DFT code", "energy_above_hull_meV_per_atom": 0, "magnetic_order": "none"}, "notes_on_the_results": {"notes": ["Aligned by the mean electrostatic potential, HSE06's valence-band top lies 0.17 eV below r²SCAN+rVV10's, and its conduction-band bottom 0.18 eV above r²SCAN+rVV10's, whose gap is 0.81 eV with the supercell's settings. These values leave out spin–orbit coupling, which narrows the ground state's gap by 0.18 eV. Unless it is said below, a deep level stays put while those edges move, so its depth changes by that edge's shift.", "With r²SCAN+rVV10, VASP also relaxed the states that are stable or nearly so in a larger supercell, of 108 atoms whose images lie 14.4 Å apart, and corrected them likewise. That changed their energies by −0.07 eV at +1. The results include those changes, while the structures and any other state's energy are the first cell's. Counting from the valence-band top, the first cell alone gave (+1/0) shallow, about 0.013 eV from the conduction-band bottom by a hydrogen-like model.", "The level (+1/0) is shallow: no deeper state of its electron was found by a search that began in PBEsol, and a hydrogen-like model with a calculated band mass of 0.5 free-electron masses binds it by roughly 0.013 eV.", "At a charge of +1, it has 3 Hf at 2.30 to 2.40 Å, where Se had 3 Hf at 2.67 Å, and lies 0.8 Å off the site.", "F₂ is taken as no richer than at 1000 K and 1 bar, and all else is at 0 K. With the Fermi level less than 0.06 eV above the valence-band top its energy is below zero, so it would form until it had pushed the Fermi level back.", "The remaining notes are on the crystal's structure and ground state.", "At its size, the gap in r²SCAN+rVV10 is typically 20 to 40% too narrow, by our tests, and can be under half the real one."]}, "run_times": {"this_property": ["Our DFT code, r²SCAN single point, 2 runs (3 atoms): 5 s (144 k-points) and 8 s (600 k-points) on 4 vCPUs (AMD EPYC).", "Our DFT code, r²SCAN single point with band energies, 4 runs (3 atoms): from 5 s (320 k-points, bands at 15 k-points) to 7 s (320 k-points, bands at 207 k-points) on 4 vCPUs (AMD EPYC), summing to 23 s.", "Our DFT code, HSE06 single point with band energies (3 atoms, 243 k-points, bands at 4 k-points): 40 s on 16 vCPUs (AMD EPYC).", "Our DFT code, r²SCAN DFPT Γ-point phonons, permittivity and Born charges with their ground state (3 atoms, 243 k-points, 1,125-point k-mesh for the density and further k-points of its own for the field's response): 58 s on 4 vCPUs (AMD EPYC).", "pydefect, finite-size charge corrections, 10 runs: 2 s each on 4 vCPUs, summing to 20 s.", "Its runs, timed or not, include those on the perfect crystal, and any on an element, but not those behind its hull of competing phases."]}}